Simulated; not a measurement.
{"formula": "BaSr2In6O12", "space_group": "P-6", "property": "effective masses", "method": {"name": "r²SCAN without spin–orbit coupling or phonons, as the bare bands' conductivity masses, averaged over each edge's carriers at 300 K", "program": "The DFT code and BoltzTraP2 26.3.1", "known_error": "We have no test on bands as narrow as its holes', whose masses depend strongly on the functional, and whose real carriers often hop as small polarons, while in our tests the electrons' masses of 12 semiconductors were 8% off HSE06's."}, "notes": ["A carrier's mass is the harmonic mean over directions.", "The distance to the next band is the least at one k-point, among the states within 0.1 eV of the edge.", "Coordinates of k are in the reciprocal axes of the conventional cell.", "The remaining notes are on the crystal's structure and ground state.", "The gap in r²SCAN is typically 20 to 30% too narrow, by our tests."], "structure": {"cell": {"a": 9.996, "c": 3.313}, "sites": [["Ba", "1a", 0, 0, 0], ["Sr", "1c", "1/3", "2/3", 0], ["Sr", "1f", "2/3", "1/3", 0.5], ["In", "3j", 0.0016, 0.3506, 0], ["In", "3k", 0.3494, 0.3487, 0.5], ["O", "3j", 0.115, 0.8035, 0], ["O", "3j", 0.5223, 0.3969, 0], ["O", "3k", 0.1215, 0.52, 0.5], ["O", "3k", 0.2873, 0.104, 0.5]], "relaxed_in": "r²SCAN", "starting_structure": "a calculated one from the Alexandria database"}, "values": {"electron_mass_mₑ": 0.27, "electron_masses_by_direction_mₑ": {"in the ab plane": 0.29, "along c": 0.25}, "electron_density_of_states_mass_mₑ": 0.27, "effective_density_of_conduction_states_at_300_K_per_cm3": 3.5e+18, "conduction_bottom_at": "Γ", "distance_to_the_next_conduction_band_eV": 1.11, "hole_mass_mₑ": 5.0, "hole_masses_by_direction_mₑ": {"in the ab plane": 5.2, "along c": 4.6}, "hole_density_of_states_mass_mₑ": 16, "effective_density_of_valence_states_at_300_K_per_cm3": 1.6e+21, "valence_top_at": "near k = (0.5, 0, 0.26)", "distance_to_the_next_valence_band_eV": 0.0}, "ground_state": {"method": "r²SCAN", "program": "dft", "energy_above_hull_meV_per_atom": 18, "magnetic_order": "none"}, "run_times": {"this_property": ["r²SCAN single point with band energies, 6 runs (21 atoms, 63 k-points): from 12 s (bands at 35 k-points) to 45 s (bands at 320 k-points) on 16 vCPUs, summing to 2.4 min.", "r²SCAN single point with band energies (21 atoms, 63 k-points, bands at 1 k-point): 18 s on 4 vCPUs (AMD EPYC).", "BoltzTraP2, band interpolation and Boltzmann transport (21 atoms, 14 bands, 553 irreducible k-points): 31 s on 4 vCPUs (Intel Xeon).", "Together these used 41 vCPU-minutes."]}}